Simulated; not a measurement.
{"what": "The least recoil energy that knocks MoCl₂ off a surface, as in sputtering and in the ion step of plasma atomic layer etching", "surface": "bare Mo(100), then modified (added Cl: 6 in the cell, or 7.6 per nm²)", "kick": "It's given to the group MoCl₂, led by its Mo, with ligands that it shared with its neighbours, along the outward normal. All its atoms get the same velocity, whereas a real collision usually hits one. Of a recoil of the Mo alone, only 58% would be the motion of the group as a whole, so its threshold could be quite different.", "series": "Other records change the material, its ending, the modifier, its coverage, the kicked atoms or the angle.", "method": "Born–Oppenheimer molecular dynamics in plane-wave PAW DFT, with r²SCAN in VASP, a cutoff of 400 eV and no dipole correction. It has a shifted 2×2 mesh, Gaussian smearing of 0.2 eV, whose free energy it follows, and the PAW files Cl and Mo.", "search": "The kicked atoms are given one common velocity, and the rest start still, at 0 K. Velocity Verlet moves them on VASP's forces, with no thermostat and a time step that keeps each move under about 0.1 Å. As bonds stretch, the electrons are solved again from spin-polarised starts, and a lower state is taken. A trial near the threshold then goes back to about where that state became the lower. The energy that it still gains is added to the outward motion of the kicked atoms and their ligands. A trial ends once the leading atom has turned back, or has come clear, with whatever it carries, by 2.5 Å more than the covalent radii's sum and at least 4 Å, or by 0.8 Å less once it's over the whole slab and pulled by under 0.2 eV/Å. One that does neither in 1.6 ps or 700 steps, or that nears the slab's next image, counts as not leaving. One that is clear counts as leaving if it has energy to spare. That is its kinetic energy along the normal, less the binding that remains and the numerical drift of the total energy, of which a hot molecule, or one with atoms that weren't kicked, is charged only its rise's share. The binding comes from the slab and the fragment calculated apart, each neutral and as it stands. Kicks are tried until one that takes it off and one that doesn't lie within 6%. That assumes that a stronger kick never does less, which can fail where the atom runs into others or can take them with it. Where that seemed likely, a weaker kick was tried too.", "limits": "This is one site and one direction, and counts only the first flight. What leaves is taken to be neutral, and the electrons stay in their lowest state that was found. Their total spin is free to change, which a real flight may be too quick for, and would then cost more. There are no vibrations, which would spread the threshold, and no spin–orbit coupling, which would lower it for a heavy open-shell atom. It isn't the ion energy at which sputtering begins, since an ion passes on only part of its energy, and that has to be turned outwards.", "check_against_measurements": "Three thresholds in r²SCAN were checked against electron-beam damage. A threshold's largest part is the energy to free an atom, which was checked by 24 elements' cohesive energies, without zero-point or spin–orbit terms. In r²SCAN those are a mean of 0.36 eV (6%) off, and the differences between elements 0.51 eV (25%), of which 94% have the right sign. The three thresholds meet the marks that were set beforehand, but those differences miss theirs, of 20%, so a comparison between elemental solids is rough. Mo's own cohesive energy is 5.70 eV, 16.5% under the measured one (Kittel, 2005). Its bonds to other elements weren't checked.", "slab": "Mo₅₆Cl₆, over 79 Å². The slab was cut from the bulk crystal, with 7 atomic layers. The lowest 2 are held at the bulk's places. The modified layer is the lowest, in r²SCAN+rVV10 in our DFT code, of those that learned potentials proposed after 7,833 trial structures. A plasma leaves a layer that is less ordered, and often thicker. Its lattice is r²SCAN+rVV10's, from our DFT code. Its free atoms were relaxed in r²SCAN in VASP, to a largest force of 0.03 eV/Å.", "threshold_in_r²SCAN": {"eV": 8.26, "between_eV": [8.036, 8.478], "found": "as the middle of those two kicks, to within 2.7%", "the_Mo_leaves_just_above_it_as": "MoCl₂", "ratio_to_the_frozen_removal_energy": 0.93}, "the_kicked_atoms": {"about": "In r²SCAN, before the kick. Bonds are judged by distance, up to 1.25 times the covalent radii's sum, but none is counted between a compound's cations, and only one for an H on a non-metal. Bader's charges scatter by about 0.1 e between like atoms.", "kicked_mass_Da": 166.9, "depth_of_the_Mo_under_the_highest_atom_Å": 2.03, "bonds_to_the_rest_Å": {"Mo–Mo": [2.51, 2.69, 2.77, 2.78, 2.91, 2.91, 3.14, 3.43, 3.46], "Cl–Mo": [2.42, 2.46]}, "bonds_within_the_group_Å": {"Mo–Cl": [2.46, 2.67]}, "Bader_charges_e": {"the_kicked_Mo": 0.39, "the_whole_group": -0.72, "mean_of_the_atoms_that_hold_it": {"Mo": 0.17}}}, "frozen_removal_energy": {"about": "The energy to take the kicked atoms far away with every atom frozen, theirs and the slab's, as single points on the r²SCAN structure. The slab and the free atoms are each neutral, and each the lowest that a few starting spins led to. The other methods start from r²SCAN's electronic states, and only rVV10 has long-range dispersion. Nothing relaxes, so it's more than a desorption energy.", "eV": {"r²SCAN": 8.88, "r²SCAN+rVV10": 9.62, "PBEsol": 10.16, "RPBE": 7.55}, "the_methods": "agree that it costs energy", "spread_eV": 2.61, "spread_%_of_r²SCAN's": 29.4, "moments_in_r²SCAN_μB": {"free MoCl₂": 4, "the slab that is left": 0.0}}, "trials_in_r²SCAN": [{"kick_eV": 8.036, "outcome": "the Mo turned back", "after_fs": 540, "steps_calculated": 127, "highest_rise_of_the_group's_centre_Å": 3.08, "gained_by_changes_of_spin_state_eV": 0.36, "drift_of_the_total_energy_%_of_the_kick": -0.4}, {"kick_eV": 8.478, "outcome": "MoCl₂ leaves", "after_fs": 787, "steps_calculated": 192, "highest_rise_of_the_group's_centre_Å": 5.0, "kinetic_energy_along_the_normal_eV": 0.03, "binding_that_remains_eV": 0.08, "spare_eV": 0.0, "drift_of_the_total_energy_%_of_the_kick": -0.7}, {"kick_eV": 12.73, "outcome": "MoCl₂ leaves", "after_fs": 165, "steps_calculated": 57, "highest_rise_of_the_group's_centre_Å": 4.41, "kinetic_energy_along_the_normal_eV": 4.47, "binding_that_remains_eV": 0.11, "spare_eV": 4.45, "gained_by_changes_of_spin_state_eV": 0.34, "drift_of_the_total_energy_%_of_the_kick": -0.8}], "tests_of_the_method": {"The frozen removal energy in r²SCAN on a shifted 4×4 mesh": {"eV": 8.89, "difference_eV": 0.01, "difference_%": 0.1}}, "structure": {"about": "In Å, with atoms counted from 0.", "cell": [[8.893, 0.0, 0.0], [0.0, 8.893, 0.0], [0.0, 0.0, 25.4]], "symbols": ["Mo", "Mo", "Mo", "Mo", "Mo", "Mo", "Mo", "Mo", "Mo", "Mo", "Mo", "Mo", "Mo", "Mo", "Mo", "Mo", "Mo", "Mo", "Mo", "Mo", "Mo", "Mo", "Mo", "Mo", "Mo", "Mo", "Mo", "Mo", "Mo", "Mo", "Mo", "Mo", "Mo", "Mo", "Mo", "Mo", "Mo", "Mo", "Mo", "Mo", "Mo", "Mo", "Mo", "Mo", "Mo", "Mo", "Mo", "Mo", "Mo", "Mo", "Mo", "Mo", "Mo", "Mo", "Mo", "Mo", "Cl", "Cl", "Cl", "Cl", "Cl", "Cl"], "positions": [[0.0, 2.223, 2.0], [2.223, 4.446, 2.0], [0.0, 6.67, 2.0], [2.223, 0.0, 2.0], [4.446, 2.223, 2.0], [6.67, 4.446, 2.0], [4.446, 6.67, 2.0], [6.67, 0.0, 2.0], [0.0, 0.0, 3.572], [2.223, 2.223, 3.572], [0.0, 4.446, 3.572], [2.223, 6.67, 3.572], [4.446, 0.0, 3.572], [6.67, 2.223, 3.572], [4.446, 4.446, 3.572], [6.67, 6.67, 3.572], [0.004, 6.664, 5.117], [2.219, 0.005, 5.117], [0.004, 2.218, 5.117], [2.219, 4.452, 5.117], [4.446, 6.665, 5.113], [6.67, 0.005, 5.113], [4.446, 2.218, 5.113], [6.67, 4.451, 5.113], [0.003, 4.448, 6.71], [2.221, 6.668, 6.71], [0.003, 0.002, 6.71], [2.221, 2.221, 6.71], [4.445, 4.446, 6.698], [6.671, 6.669, 6.698], [4.445, 0.0, 6.698], [6.671, 2.223, 6.698], [-0.004, 2.229, 8.264], [2.227, 4.441, 8.264], [-0.004, 6.675, 8.264], [2.227, -0.005, 8.264], [4.45, 2.239, 8.237], [6.666, 4.431, 8.237], [4.45, 6.685, 8.237], [6.666, -0.016, 8.237], [-0.005, -0.002, 9.854], [2.229, 2.225, 9.854], [-0.005, 4.445, 9.854], [2.229, 6.671, 9.854], [4.462, -0.007, 9.809], [6.655, 2.23, 9.808], [4.461, 4.44, 9.809], [6.655, 6.676, 9.809], [0.033, 6.427, 11.396], [2.19, 0.242, 11.396], [0.033, 1.981, 11.396], [2.19, 4.688, 11.396], [4.432, 6.54, 11.294], [6.684, 0.13, 11.294], [4.432, 2.093, 11.294], [6.684, 4.576, 11.294], [3.74, 7.89, 13.184], [7.375, 7.672, 13.183], [-1.517, 12.119, 13.183], [3.74, 3.443, 13.184], [1.112, 1.111, 13.425], [1.112, 5.558, 13.425]], "held_atoms": [0, 1, 2, 3, 4, 5, 6, 7, 8, 9, 10, 11, 12, 13, 14, 15], "kicked_atoms": [48, 61, 57], "direction_of_the_kick": [0, 0, 1], "moves_of_over_0.2_Å_by_the_end_of_the_trial_at_8.478_eV": {"Mo 48": [-2.54, -0.22, 5.72], "Mo 49": [-0.09, -0.33, 0.01], "Mo 50": [-0.29, 0.08, 0.12], "Mo 51": [0.06, -0.33, -0.15], "Mo 52": [-0.26, 0.46, 0.13], "Mo 53": [0.04, -0.41, 0.03], "Mo 54": [-0.27, 0.16, -0.05], "Mo 55": [0.27, -0.22, 0.02], "Cl 56": [-0.51, -0.04, 0.24], "Cl 57": [-2.28, -2.32, 2.33], "Cl 58": [0.33, 0.15, 0.23], "Cl 59": [-0.79, -0.36, 0.08], "Cl 60": [-1.13, -1.24, -0.47], "Cl 61": [-4.65, 0.32, 5.74]}}, "run_times": ["r²SCAN relaxation in VASP (62 atoms): 2,744 s on 32 vCPUs (Intel Xeon).", "single point in VASP (r²SCAN), 6 runs (59 to 62 atoms): 294 to 2,339 s each on 32 vCPUs (AMD EPYC).", "single points of a free atom or molecule in VASP, in several spin states (r²SCAN), 3 runs (3 atoms): 406 to 500 s each on 16 vCPUs (AMD EPYC, Intel Xeon).", "a leg of a r²SCAN trajectory in VASP, 15 runs (62 atoms): 2,240 to 9,265 s each on 32 vCPUs (AMD EPYC, Intel Xeon).", "single points in VASP (r²SCAN, r²SCAN+rVV10, PBEsol, RPBE), 2 runs (59 to 62 atoms): 353 to 434 s each on 32 vCPUs (AMD EPYC).", "single points of a free atom or molecule in VASP, in several spin states (r²SCAN, r²SCAN+rVV10, PBEsol, RPBE) (3 atoms): 489 s on 16 vCPUs (AMD EPYC).", "r²SCAN single point in VASP, with Bader's charges by critic2 (62 atoms): 253 s on 32 vCPUs (AMD EPYC)."]}